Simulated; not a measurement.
{"formula": "RbPa(PO4)2", "space_group": "P-3", "property": "electric field gradients and quadrupole couplings", "method": {"name": "r²SCAN", "program": "dft", "known_error": "In our tests on 74 crystals, 83 quadrupole couplings of various elements lay typically 10% from the measured ones, and within 25% four times in five, though small ones can be far off."}, "notes": ["The gradients are for atoms at rest. Vzz is the tensor's principal value of largest size. A coupling is the size of eQVzz/h, for the isotope's tabulated quadrupole moment Q (Stone, IAEA, INDC(NDS)-0833, 2021). A site's number counts its element's sites in the structure's order. The gradients are calculated with harder PAW data than usual, which can change the gradients at elements other than Pa by about a tenth.", "Spin–orbit coupling is left out, which can move the gradients at and beside Pa. In our tests it moved some heavy elements' by next to nothing, and Bi's in Bi₂Se₃ by over half.", "The remaining notes are on the crystal's structure and ground state.", "Few compounds of Pa have been made, so a missing competing phase is likelier than usual.", "Where empty 5f levels set the gap, that in r²SCAN can be far narrower than a hybrid functional's, and we haven't tested it against measurement.", "With spin–orbit coupling a gap in r²SCAN is usually too narrow, so it needn't be nearer the real one than the gap without."], "structure": {"cell": {"a": 5.265, "c": 8.682}, "sites": [["Rb", "1a", 0, 0, 0], ["Pa", "1b", 0, 0, 0.5], ["P", "2d", "1/3", "2/3", 0.2785], ["O", "2d", "1/3", "2/3", 0.1085], ["O", "6g", 0.0988, 0.3671, 0.3502]], "relaxed_in": "r²SCAN", "starting_structure": "a calculated one from the Alexandria database"}, "values": {"sites": {"Rb": {"Vzz_1e21_V_per_m2": 5.24, "asymmetry": 0.0, "isotope": "87Rb", "quadrupole_coupling_size_MHz": 16.9, "highest_NQR_line_MHz": 8.46}, "Pa": {"Vzz_1e21_V_per_m2": -19.1, "asymmetry": 0.0, "Vzz_axis": "along c"}, "P": {"Vzz_1e21_V_per_m2": -5.81, "asymmetry": 0.0}, "O1": {"Vzz_1e21_V_per_m2": 6.98, "asymmetry": 0.0, "isotope": "17O", "quadrupole_coupling_size_MHz": 4.32, "highest_NQR_line_MHz": 1.3}, "O2": {"Vzz_1e21_V_per_m2": 8.54, "asymmetry": 0.04, "isotope": "17O", "quadrupole_coupling_size_MHz": 5.29, "highest_NQR_line_MHz": 1.59}}}, "ground_state": {"method": "r²SCAN", "program": "dft", "energy_above_hull_meV_per_atom": 0, "magnetic_order": "none"}, "run_times": {"this_property": ["r²SCAN single point with electric field gradients (12 atoms, 192 k-points, 800 eV cutoff): 42 s on 4 vCPUs (Intel Xeon)."]}}